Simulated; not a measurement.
{"formula": "CrP", "space_group": "P6_3/mmc", "property": "Bader charges", "method": {"name": "r²SCAN, with Bader's analysis of the density", "program": "our DFT code", "known_error": "In our tests on over 100 crystals, our DFT code's and VASP's mean charges of an element differed by 0.01 e in the median, and by about 0.3 e at most, in perchlorates, where our DFT code's match a calculation with all the electrons."}, "notes": ["A Bader charge is not an oxidation state: in a salt it's usually smaller, and in an alloy it also counts how the atoms share the space.", "Our own script averages the atoms' charges, and gives any maximum of the density on a bond between two like atoms of a non-metal or metalloid to those atoms.", "Electrons between the atoms, as in an electride, count as an atom's unless the density has a maximum there.", "The remaining notes are on the crystal's structure and ground state.", "r²SCAN puts the magnetic metals Cr, Fe and Co too low in energy beside many of their compounds, so one that has been made can seem unstable, most of all where that element is among its competing phases.", "A non-collinear magnetic order, of which none was calculated, may be lower.", "r²SCAN can give a metal moments that are too large, or that the real one lacks, and can choose the wrong order."], "caution": "The crystal's structure or ground state is in some doubt; see the notes after the results.", "values": {"mean_charges_e": {"Cr": 1.08, "P": -1.08}, "mean_basin_volumes_Å3": {"Cr": 9.9, "P": 19.1}}, "structure": {"cell": {"a": 3.45, "c": 5.646}, "sites": [["Cr", "2a", 0, 0, 0], ["P", "2c", "1/3", "2/3", 0.25]], "relaxed_in": "r²SCAN", "starting_structure": "a guess, made by putting other elements into another crystal's structure, and relaxing or resizing it with learned potentials"}, "ground_state": {"method": "r²SCAN", "program": "our DFT code", "energy_above_hull_meV_per_atom": 10, "magnetic_order": "antiferromagnetic"}, "notes_on_the_results": {"notes": ["The remaining notes are on the crystal's structure and ground state.", "The crystal lies 10 meV per atom above another structure of this formula, one from the Materials Project in space group Pnma.", "In its magnetic order, a distortion strains the crystal by up to 2.8% and shifts atoms by up to 0.05 Å, which is averaged out in the structure that is given."]}, "run_times": {"this_property": ["Our DFT code, r²SCAN single point with Bader charges (8 atoms, 720 k-points, spin-polarised): 27 s on 16 vCPUs (Intel Xeon)."]}}